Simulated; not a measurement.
{"series": "Mo on the Al site of amorphous Al₂O₃ in a stack of amorphous Al₂O₃ on monolayer MoS₂, by its depth at interface 1, monolayer MoS₂ under amorphous Al₂O₃", "what_changes": "its depth, and with it the local bonds and strain, and the potential of any built-in field, which in a glass is an accident of this small cell", "about": "These values are gathered from the members' own records, and the series may have further members that aren't given here. A pair of members is compared in the methods that have both. The methods disagree on it if two put it in opposite orders, each by more than any stated margin, and it's otherwise too close to tell if one is within that margin. Signs are counted likewise. A percentage is null where the mean size is within the margin. Agreement between methods doesn't show that they're right.", "quantities": [{"quantity": "the level +3/+2, in eV over the valence edge of monolayer MoS₂", "methods_and_checks": ["Plane-wave PAW DFT, with waves that fade out about a cutoff of 510 eV and end at 561, the one k-point (¼, ¼, ¼) and 0.01 eV of Gaussian smearing. The meta-GGA r²SCAN and the screened hybrid HSE06 each relaxed all the atoms, at a fixed lattice. In this stack r²SCAN has rVV10 and HSE06 has D3(BJ), and the others have no dispersion. In the model that corrects for periodic images, the sheet has its bulk crystal's permittivities over one layer's spacing, and a further 0.6 Å of vacuum, with smoothed edges, parts it from the insulator on each side. That width was fitted to the far atoms' potentials in 58 charged states of such stacks with glasses, and in five with h-BN. Each cell is a periodic stack of 200 to 350 atoms or so, and a charge's images are corrected for in a model of layered dielectrics. Each charge has the lowest form that a search found near that site with the charge kept at the defect. Where a level lies outside the stack's gap, one of its charges is only metastable, and may lie several eV over a form that gives its carrier to the bands. A layer's band edges are calculated apart, in the same functional on a k-mesh, and lined up by the potential at its inner atoms. They are the bulk material's, and lack a thin layer's confinement, though a monolayer's are those of the lone sheet. A crystal's have r²SCAN's shift from spin–orbit coupling, which nothing else has, and a glass's lie in the tails of its bands. Against 10 measured levels of dangling bonds at Si and SiC under SiO₂, HSE06 was 0.58 eV off on average (28% of the gap). That failed our check, as it did no better between like cases than predicting no change. On Si its +1/0 levels were on average 0.31 eV too low (28%), and its 0/−1 levels 0.13 eV too high (12%). On SiC those of a C adatom over a second-layer C, which may not be the measured centre, were 2.01 eV too high (62%). Against 46 measured levels of main-group defects in bulk crystals, placed in the middle of such stacks' channels, HSE06 gave a value for 43, and was 0.13 eV off on average (7% of the gap). That missed our marks, but beat predicting no change between like cases. Against 24 measured levels of transition metals placed likewise, HSE06 was 0.18 eV off on average (13% of the gap). That passed our check. Against 9 measured levels in insulators, which are less surely assigned, HSE06 gave a value for 7, and was 0.54 eV off on average (8% of the insulator's calculated gap), mostly too low. That missed our marks, but beat predicting no change between like cases. Against 36 measured valence offsets at insulators, HSE06 was 0.73 eV off on average (36% of their size), mostly too low. That missed our marks, but beat predicting no change between like cases. HSE06's isotropic hyperfine couplings were a median of 22% from 9 measured ones. That missed our marks, but beat predicting no change between like cases. On amorphous Al₂O₃ on monolayer MoS₂: The disorder of so small a cell leaves a built-in field of about 0.4 V/nm in the film, in HSE06, which shifts its levels with depth."], "members": [{"member": "2.0 Å into the amorphous Al₂O₃ from interface 1, monolayer MoS₂ under amorphous Al₂O₃ (at Al82, which was bonded to four O)", "note": "In HSE06 these atoms have left their sites in the clean stack, by up to 2.2 Å: in charge +3, O137. The energies and levels of such a charge include that rearrangement. In HSE06's charge +2 the stack has rebonded well beyond the defect, and an atom over 5 Å away has moved by over 1 Å. Its energy and levels include that rearrangement. In HSE06's charge +3 and +2 one of the stack's own H atoms has left its bond (O191–H204), which makes another defect. Its energy and levels include that reaction. A cell of twice the area moves HSE06's energy of charge +3 by +0.26 eV, so the values aren't converged to better than that. In a cell of twice the area, charge +3 and +1 relaxed to other bonds, which is part of its change there.", "HSE06": 0.26, "HISS": 0.03, "TASK": 0.26, "r²SCAN": 0.13}, {"member": "2.3 Å into the amorphous Al₂O₃ from interface 1, monolayer MoS₂ under amorphous Al₂O₃ (at Al91, which was bonded to four O)", "note": "In HSE06 these atoms have left their sites in the clean stack, by up to 1.6 Å: in charge +3 and +2, O173. The energies and levels of such a charge include that rearrangement. In HSE06's charge −1 the whole sheet has slid along the film, as only so small a cell allows. That is in its energy. A cell of twice the area moves HSE06's energy of charge +3 by -0.28 eV and +2 by -0.22 eV, so the values aren't converged to better than that. In a cell of twice the area, charge +2 relaxed to other bonds, which is part of its change there. In HSE06's charge −1 the atoms that have moved or rebonded reach nearly or right across the cell, so that form may need its own periodic images. A cell of twice the area gave no check of it.", "HSE06": 0.52, "HISS": 0.35, "TASK": 0.57, "r²SCAN": 0.39}, {"member": "2.9 Å into the amorphous Al₂O₃ from interface 1, monolayer MoS₂ under amorphous Al₂O₃ (at Al70, which was bonded to four O)", "note": "A cell of twice the area moves HSE06's energy of charge +1 by -0.22 eV, so the values aren't converged to better than that.", "HSE06": -0.09, "HISS": -0.35, "TASK": 0.1, "r²SCAN": -0.09}, {"member": "5.0 Å into the amorphous Al₂O₃ from interface 1, monolayer MoS₂ under amorphous Al₂O₃ (at Al54, which was bonded to four O)", "note": "In HSE06 these atoms have left their sites in the clean stack, by up to 1.7 Å: in charge +3, +2 and +1, O126. The energies and levels of such a charge include that rearrangement. A cell of twice the area moves HSE06's energy of charge +3 by +0.40 eV, so the values aren't converged to better than that. In a cell of twice the area, charge +3 relaxed to other bonds, which is part of its change there. In HSE06's charge +1 the atoms that have moved or rebonded reach nearly or right across the cell, so that form may need its own periodic images. ", "HSE06": -0.07, "HISS": -0.31, "TASK": -0.05, "r²SCAN": -0.14}], "agreement": {"margin": 0.05, "HISS against HSE06": {"on_each_member's_sign": {"agree": 3, "disagree": 0, "too_close_to_tell": 1}, "on_each_pair's_order": {"agree": 5, "disagree": 0, "too_close_to_tell": 1}, "mean_difference": -0.225, "mean_absolute_difference_as_percent_of_the_mean_size": 95.7, "mean_absolute_difference_in_changes_between_members_as_percent_of_their_mean_size": 13.0}, "TASK against HSE06": {"on_each_member's_sign": {"agree": 2, "disagree": 1, "too_close_to_tell": 1}, "on_each_pair's_order": {"agree": 5, "disagree": 0, "too_close_to_tell": 1}, "mean_difference": 0.065, "mean_absolute_difference_as_percent_of_the_mean_size": 27.7, "mean_absolute_difference_in_changes_between_members_as_percent_of_their_mean_size": 27.8}, "r²SCAN against HSE06": {"on_each_member's_sign": {"agree": 4, "disagree": 0}, "on_each_pair's_order": {"agree": 5, "disagree": 0, "too_close_to_tell": 1}, "mean_difference": -0.0825, "mean_absolute_difference_as_percent_of_the_mean_size": 35.1, "mean_absolute_difference_in_changes_between_members_as_percent_of_their_mean_size": 20.8}}}, {"quantity": "the level +2/+1, in eV over the valence edge of monolayer MoS₂", "methods_and_checks": ["Plane-wave PAW DFT, with waves that fade out about a cutoff of 510 eV and end at 561, the one k-point (¼, ¼, ¼) and 0.01 eV of Gaussian smearing. The meta-GGA r²SCAN and the screened hybrid HSE06 each relaxed all the atoms, at a fixed lattice. In this stack r²SCAN has rVV10 and HSE06 has D3(BJ), and the others have no dispersion. In the model that corrects for periodic images, the sheet has its bulk crystal's permittivities over one layer's spacing, and a further 0.6 Å of vacuum, with smoothed edges, parts it from the insulator on each side. That width was fitted to the far atoms' potentials in 58 charged states of such stacks with glasses, and in five with h-BN. Each cell is a periodic stack of 200 to 350 atoms or so, and a charge's images are corrected for in a model of layered dielectrics. Each charge has the lowest form that a search found near that site with the charge kept at the defect. Where a level lies outside the stack's gap, one of its charges is only metastable, and may lie several eV over a form that gives its carrier to the bands. A layer's band edges are calculated apart, in the same functional on a k-mesh, and lined up by the potential at its inner atoms. They are the bulk material's, and lack a thin layer's confinement, though a monolayer's are those of the lone sheet. A crystal's have r²SCAN's shift from spin–orbit coupling, which nothing else has, and a glass's lie in the tails of its bands. Against 10 measured levels of dangling bonds at Si and SiC under SiO₂, HSE06 was 0.58 eV off on average (28% of the gap). That failed our check, as it did no better between like cases than predicting no change. On Si its +1/0 levels were on average 0.31 eV too low (28%), and its 0/−1 levels 0.13 eV too high (12%). On SiC those of a C adatom over a second-layer C, which may not be the measured centre, were 2.01 eV too high (62%). Against 46 measured levels of main-group defects in bulk crystals, placed in the middle of such stacks' channels, HSE06 gave a value for 43, and was 0.13 eV off on average (7% of the gap). That missed our marks, but beat predicting no change between like cases. Against 24 measured levels of transition metals placed likewise, HSE06 was 0.18 eV off on average (13% of the gap). That passed our check. Against 9 measured levels in insulators, which are less surely assigned, HSE06 gave a value for 7, and was 0.54 eV off on average (8% of the insulator's calculated gap), mostly too low. That missed our marks, but beat predicting no change between like cases. Against 36 measured valence offsets at insulators, HSE06 was 0.73 eV off on average (36% of their size), mostly too low. That missed our marks, but beat predicting no change between like cases. HSE06's isotropic hyperfine couplings were a median of 22% from 9 measured ones. That missed our marks, but beat predicting no change between like cases. On amorphous Al₂O₃ on monolayer MoS₂: The disorder of so small a cell leaves a built-in field of about 0.4 V/nm in the film, in HSE06, which shifts its levels with depth."], "members": [{"member": "2.0 Å into the amorphous Al₂O₃ from interface 1, monolayer MoS₂ under amorphous Al₂O₃ (at Al82, which was bonded to four O)", "note": "In HSE06 these atoms have left their sites in the clean stack, by up to 2.2 Å: in charge +3, O137. The energies and levels of such a charge include that rearrangement. In HSE06's charge +2 the stack has rebonded well beyond the defect, and an atom over 5 Å away has moved by over 1 Å. Its energy and levels include that rearrangement. In HSE06's charge +3 and +2 one of the stack's own H atoms has left its bond (O191–H204), which makes another defect. Its energy and levels include that reaction. A cell of twice the area moves HSE06's energy of charge +3 by +0.26 eV, so the values aren't converged to better than that. In a cell of twice the area, charge +3 and +1 relaxed to other bonds, which is part of its change there.", "HSE06": 1.64, "HISS": 1.53, "TASK": 1.97, "r²SCAN": 1.53}, {"member": "2.3 Å into the amorphous Al₂O₃ from interface 1, monolayer MoS₂ under amorphous Al₂O₃ (at Al91, which was bonded to four O)", "note": "In HSE06 these atoms have left their sites in the clean stack, by up to 1.6 Å: in charge +3 and +2, O173. The energies and levels of such a charge include that rearrangement. In HSE06's charge −1 the whole sheet has slid along the film, as only so small a cell allows. That is in its energy. A cell of twice the area moves HSE06's energy of charge +3 by -0.28 eV and +2 by -0.22 eV, so the values aren't converged to better than that. In a cell of twice the area, charge +2 relaxed to other bonds, which is part of its change there. In HSE06's charge −1 the atoms that have moved or rebonded reach nearly or right across the cell, so that form may need its own periodic images. A cell of twice the area gave no check of it.", "HSE06": 1.0, "HISS": 0.9, "TASK": 1.11, "r²SCAN": 0.96}, {"member": "2.9 Å into the amorphous Al₂O₃ from interface 1, monolayer MoS₂ under amorphous Al₂O₃ (at Al70, which was bonded to four O)", "note": "A cell of twice the area moves HSE06's energy of charge +1 by -0.22 eV, so the values aren't converged to better than that.", "HSE06": 1.51, "HISS": 1.37, "TASK": 1.4, "r²SCAN": 1.35}, {"member": "5.0 Å into the amorphous Al₂O₃ from interface 1, monolayer MoS₂ under amorphous Al₂O₃ (at Al54, which was bonded to four O)", "note": "In HSE06 these atoms have left their sites in the clean stack, by up to 1.7 Å: in charge +3, +2 and +1, O126. The energies and levels of such a charge include that rearrangement. A cell of twice the area moves HSE06's energy of charge +3 by +0.40 eV, so the values aren't converged to better than that. In a cell of twice the area, charge +3 relaxed to other bonds, which is part of its change there. In HSE06's charge +1 the atoms that have moved or rebonded reach nearly or right across the cell, so that form may need its own periodic images. ", "HSE06": 1.19, "HISS": 1.1, "TASK": 1.11, "r²SCAN": 1.15}], "agreement": {"margin": 0.05, "HISS against HSE06": {"on_each_member's_sign": {"agree": 4, "disagree": 0}, "on_each_pair's_order": {"agree": 6, "disagree": 0}, "mean_difference": -0.11, "mean_absolute_difference_as_percent_of_the_mean_size": 8.2, "mean_absolute_difference_in_changes_between_members_as_percent_of_their_mean_size": 7.1}, "TASK against HSE06": {"on_each_member's_sign": {"agree": 4, "disagree": 0}, "on_each_pair's_order": {"agree": 5, "disagree": 0, "too_close_to_tell": 1}, "mean_difference": 0.0625, "mean_absolute_difference_as_percent_of_the_mean_size": 11.8, "mean_absolute_difference_in_changes_between_members_as_percent_of_their_mean_size": 67.4}, "r²SCAN against HSE06": {"on_each_member's_sign": {"agree": 4, "disagree": 0}, "on_each_pair's_order": {"agree": 6, "disagree": 0}, "mean_difference": -0.0875, "mean_absolute_difference_as_percent_of_the_mean_size": 6.6, "mean_absolute_difference_in_changes_between_members_as_percent_of_their_mean_size": 19.2}}}, {"quantity": "the formation energy of charge +3, in eV, with atoms exchanged with their elements and the Fermi level at the valence edge of monolayer MoS₂", "methods_and_checks": ["Plane-wave PAW DFT, with waves that fade out about a cutoff of 510 eV and end at 561, the one k-point (¼, ¼, ¼) and 0.01 eV of Gaussian smearing. The meta-GGA r²SCAN and the screened hybrid HSE06 each relaxed all the atoms, at a fixed lattice. In this stack r²SCAN has rVV10 and HSE06 has D3(BJ), and the others have no dispersion. In the model that corrects for periodic images, the sheet has its bulk crystal's permittivities over one layer's spacing, and a further 0.6 Å of vacuum, with smoothed edges, parts it from the insulator on each side. That width was fitted to the far atoms' potentials in 58 charged states of such stacks with glasses, and in five with h-BN. Each cell is a periodic stack of 200 to 350 atoms or so, and a charge's images are corrected for in a model of layered dielectrics. Each charge has the lowest form that a search found near that site with the charge kept at the defect. Where a level lies outside the stack's gap, one of its charges is only metastable, and may lie several eV over a form that gives its carrier to the bands. A layer's band edges are calculated apart, in the same functional on a k-mesh, and lined up by the potential at its inner atoms. They are the bulk material's, and lack a thin layer's confinement, though a monolayer's are those of the lone sheet. A crystal's have r²SCAN's shift from spin–orbit coupling, which nothing else has, and a glass's lie in the tails of its bands. Against 10 measured levels of dangling bonds at Si and SiC under SiO₂, HSE06 was 0.58 eV off on average (28% of the gap). That failed our check, as it did no better between like cases than predicting no change. On Si its +1/0 levels were on average 0.31 eV too low (28%), and its 0/−1 levels 0.13 eV too high (12%). On SiC those of a C adatom over a second-layer C, which may not be the measured centre, were 2.01 eV too high (62%). Against 46 measured levels of main-group defects in bulk crystals, placed in the middle of such stacks' channels, HSE06 gave a value for 43, and was 0.13 eV off on average (7% of the gap). That missed our marks, but beat predicting no change between like cases. Against 24 measured levels of transition metals placed likewise, HSE06 was 0.18 eV off on average (13% of the gap). That passed our check. Against 9 measured levels in insulators, which are less surely assigned, HSE06 gave a value for 7, and was 0.54 eV off on average (8% of the insulator's calculated gap), mostly too low. That missed our marks, but beat predicting no change between like cases. Against 36 measured valence offsets at insulators, HSE06 was 0.73 eV off on average (36% of their size), mostly too low. That missed our marks, but beat predicting no change between like cases. HSE06's isotropic hyperfine couplings were a median of 22% from 9 measured ones. That missed our marks, but beat predicting no change between like cases. On amorphous Al₂O₃ on monolayer MoS₂: The disorder of so small a cell leaves a built-in field of about 0.4 V/nm in the film, in HSE06, which shifts its levels with depth."], "members": [{"member": "2.0 Å into the amorphous Al₂O₃ from interface 1, monolayer MoS₂ under amorphous Al₂O₃ (at Al82, which was bonded to four O)", "note": "In HSE06 these atoms have left their sites in the clean stack, by up to 2.2 Å: in charge +3, O137. The energies and levels of such a charge include that rearrangement. In HSE06's charge +2 the stack has rebonded well beyond the defect, and an atom over 5 Å away has moved by over 1 Å. Its energy and levels include that rearrangement. In HSE06's charge +3 and +2 one of the stack's own H atoms has left its bond (O191–H204), which makes another defect. Its energy and levels include that reaction. A cell of twice the area moves HSE06's energy of charge +3 by +0.26 eV, so the values aren't converged to better than that. In a cell of twice the area, charge +3 and +1 relaxed to other bonds, which is part of its change there.", "HSE06": 0.4}, {"member": "2.3 Å into the amorphous Al₂O₃ from interface 1, monolayer MoS₂ under amorphous Al₂O₃ (at Al91, which was bonded to four O)", "note": "In HSE06 these atoms have left their sites in the clean stack, by up to 1.6 Å: in charge +3 and +2, O173. The energies and levels of such a charge include that rearrangement. In HSE06's charge −1 the whole sheet has slid along the film, as only so small a cell allows. That is in its energy. A cell of twice the area moves HSE06's energy of charge +3 by -0.28 eV and +2 by -0.22 eV, so the values aren't converged to better than that. In a cell of twice the area, charge +2 relaxed to other bonds, which is part of its change there. In HSE06's charge −1 the atoms that have moved or rebonded reach nearly or right across the cell, so that form may need its own periodic images. A cell of twice the area gave no check of it.", "HSE06": 1.68, "HISS": 1.44, "r²SCAN": 2.31}, {"member": "2.9 Å into the amorphous Al₂O₃ from interface 1, monolayer MoS₂ under amorphous Al₂O₃ (at Al70, which was bonded to four O)", "note": "A cell of twice the area moves HSE06's energy of charge +1 by -0.22 eV, so the values aren't converged to better than that.", "HSE06": 1.24, "HISS": 1.05, "r²SCAN": 1.84}, {"member": "5.0 Å into the amorphous Al₂O₃ from interface 1, monolayer MoS₂ under amorphous Al₂O₃ (at Al54, which was bonded to four O)", "note": "In HSE06 these atoms have left their sites in the clean stack, by up to 1.7 Å: in charge +3, +2 and +1, O126. The energies and levels of such a charge include that rearrangement. A cell of twice the area moves HSE06's energy of charge +3 by +0.40 eV, so the values aren't converged to better than that. In a cell of twice the area, charge +3 relaxed to other bonds, which is part of its change there. In HSE06's charge +1 the atoms that have moved or rebonded reach nearly or right across the cell, so that form may need its own periodic images. "}]}, {"quantity": "the formation energy of charge +2, in eV, with atoms exchanged with their elements and the Fermi level at the valence edge of monolayer MoS₂", "methods_and_checks": ["Plane-wave PAW DFT, with waves that fade out about a cutoff of 510 eV and end at 561, the one k-point (¼, ¼, ¼) and 0.01 eV of Gaussian smearing. The meta-GGA r²SCAN and the screened hybrid HSE06 each relaxed all the atoms, at a fixed lattice. In this stack r²SCAN has rVV10 and HSE06 has D3(BJ), and the others have no dispersion. In the model that corrects for periodic images, the sheet has its bulk crystal's permittivities over one layer's spacing, and a further 0.6 Å of vacuum, with smoothed edges, parts it from the insulator on each side. That width was fitted to the far atoms' potentials in 58 charged states of such stacks with glasses, and in five with h-BN. Each cell is a periodic stack of 200 to 350 atoms or so, and a charge's images are corrected for in a model of layered dielectrics. Each charge has the lowest form that a search found near that site with the charge kept at the defect. Where a level lies outside the stack's gap, one of its charges is only metastable, and may lie several eV over a form that gives its carrier to the bands. A layer's band edges are calculated apart, in the same functional on a k-mesh, and lined up by the potential at its inner atoms. They are the bulk material's, and lack a thin layer's confinement, though a monolayer's are those of the lone sheet. A crystal's have r²SCAN's shift from spin–orbit coupling, which nothing else has, and a glass's lie in the tails of its bands. Against 10 measured levels of dangling bonds at Si and SiC under SiO₂, HSE06 was 0.58 eV off on average (28% of the gap). That failed our check, as it did no better between like cases than predicting no change. On Si its +1/0 levels were on average 0.31 eV too low (28%), and its 0/−1 levels 0.13 eV too high (12%). On SiC those of a C adatom over a second-layer C, which may not be the measured centre, were 2.01 eV too high (62%). Against 46 measured levels of main-group defects in bulk crystals, placed in the middle of such stacks' channels, HSE06 gave a value for 43, and was 0.13 eV off on average (7% of the gap). That missed our marks, but beat predicting no change between like cases. Against 24 measured levels of transition metals placed likewise, HSE06 was 0.18 eV off on average (13% of the gap). That passed our check. Against 9 measured levels in insulators, which are less surely assigned, HSE06 gave a value for 7, and was 0.54 eV off on average (8% of the insulator's calculated gap), mostly too low. That missed our marks, but beat predicting no change between like cases. Against 36 measured valence offsets at insulators, HSE06 was 0.73 eV off on average (36% of their size), mostly too low. That missed our marks, but beat predicting no change between like cases. HSE06's isotropic hyperfine couplings were a median of 22% from 9 measured ones. That missed our marks, but beat predicting no change between like cases. On amorphous Al₂O₃ on monolayer MoS₂: The disorder of so small a cell leaves a built-in field of about 0.4 V/nm in the film, in HSE06, which shifts its levels with depth."], "members": [{"member": "2.0 Å into the amorphous Al₂O₃ from interface 1, monolayer MoS₂ under amorphous Al₂O₃ (at Al82, which was bonded to four O)", "note": "In HSE06 these atoms have left their sites in the clean stack, by up to 2.2 Å: in charge +3, O137. The energies and levels of such a charge include that rearrangement. In HSE06's charge +2 the stack has rebonded well beyond the defect, and an atom over 5 Å away has moved by over 1 Å. Its energy and levels include that rearrangement. In HSE06's charge +3 and +2 one of the stack's own H atoms has left its bond (O191–H204), which makes another defect. Its energy and levels include that reaction. A cell of twice the area moves HSE06's energy of charge +3 by +0.26 eV, so the values aren't converged to better than that. In a cell of twice the area, charge +3 and +1 relaxed to other bonds, which is part of its change there.", "HSE06": 0.66, "HISS": 0.28, "r²SCAN": 1.06}, {"member": "2.3 Å into the amorphous Al₂O₃ from interface 1, monolayer MoS₂ under amorphous Al₂O₃ (at Al91, which was bonded to four O)", "note": "In HSE06 these atoms have left their sites in the clean stack, by up to 1.6 Å: in charge +3 and +2, O173. The energies and levels of such a charge include that rearrangement. In HSE06's charge −1 the whole sheet has slid along the film, as only so small a cell allows. That is in its energy. A cell of twice the area moves HSE06's energy of charge +3 by -0.28 eV and +2 by -0.22 eV, so the values aren't converged to better than that. In a cell of twice the area, charge +2 relaxed to other bonds, which is part of its change there. In HSE06's charge −1 the atoms that have moved or rebonded reach nearly or right across the cell, so that form may need its own periodic images. A cell of twice the area gave no check of it.", "HSE06": 2.2, "HISS": 1.79, "r²SCAN": 2.7}, {"member": "2.9 Å into the amorphous Al₂O₃ from interface 1, monolayer MoS₂ under amorphous Al₂O₃ (at Al70, which was bonded to four O)", "note": "A cell of twice the area moves HSE06's energy of charge +1 by -0.22 eV, so the values aren't converged to better than that.", "HSE06": 1.16, "HISS": 0.7, "r²SCAN": 1.75}, {"member": "5.0 Å into the amorphous Al₂O₃ from interface 1, monolayer MoS₂ under amorphous Al₂O₃ (at Al54, which was bonded to four O)", "note": "In HSE06 these atoms have left their sites in the clean stack, by up to 1.7 Å: in charge +3, +2 and +1, O126. The energies and levels of such a charge include that rearrangement. A cell of twice the area moves HSE06's energy of charge +3 by +0.40 eV, so the values aren't converged to better than that. In a cell of twice the area, charge +3 relaxed to other bonds, which is part of its change there. In HSE06's charge +1 the atoms that have moved or rebonded reach nearly or right across the cell, so that form may need its own periodic images. ", "HSE06": 1.39, "HISS": 0.97, "r²SCAN": 1.72}], "agreement": {"margin": 0.05, "all methods": {"on_each_member's_sign": {"agree": 4, "disagree": 0}, "on_each_pair's_order": {"agree": 5, "disagree": 0, "too_close_to_tell": 1}}, "HISS against HSE06": {"on_each_member's_sign": {"agree": 4, "disagree": 0}, "on_each_pair's_order": {"agree": 6, "disagree": 0}, "mean_difference": -0.417, "mean_absolute_difference_as_percent_of_the_mean_size": 30.9, "mean_absolute_difference_in_changes_between_members_as_percent_of_their_mean_size": 5.2}, "r²SCAN against HSE06": {"on_each_member's_sign": {"agree": 4, "disagree": 0}, "on_each_pair's_order": {"agree": 5, "disagree": 0, "too_close_to_tell": 1}, "mean_difference": 0.455, "mean_absolute_difference_as_percent_of_the_mean_size": 33.6, "mean_absolute_difference_in_changes_between_members_as_percent_of_their_mean_size": 18.1}}}, {"quantity": "the formation energy of charge +1, in eV, with atoms exchanged with their elements and the Fermi level at the valence edge of monolayer MoS₂", "methods_and_checks": ["Plane-wave PAW DFT, with waves that fade out about a cutoff of 510 eV and end at 561, the one k-point (¼, ¼, ¼) and 0.01 eV of Gaussian smearing. The meta-GGA r²SCAN and the screened hybrid HSE06 each relaxed all the atoms, at a fixed lattice. In this stack r²SCAN has rVV10 and HSE06 has D3(BJ), and the others have no dispersion. In the model that corrects for periodic images, the sheet has its bulk crystal's permittivities over one layer's spacing, and a further 0.6 Å of vacuum, with smoothed edges, parts it from the insulator on each side. That width was fitted to the far atoms' potentials in 58 charged states of such stacks with glasses, and in five with h-BN. Each cell is a periodic stack of 200 to 350 atoms or so, and a charge's images are corrected for in a model of layered dielectrics. Each charge has the lowest form that a search found near that site with the charge kept at the defect. Where a level lies outside the stack's gap, one of its charges is only metastable, and may lie several eV over a form that gives its carrier to the bands. A layer's band edges are calculated apart, in the same functional on a k-mesh, and lined up by the potential at its inner atoms. They are the bulk material's, and lack a thin layer's confinement, though a monolayer's are those of the lone sheet. A crystal's have r²SCAN's shift from spin–orbit coupling, which nothing else has, and a glass's lie in the tails of its bands. Against 10 measured levels of dangling bonds at Si and SiC under SiO₂, HSE06 was 0.58 eV off on average (28% of the gap). That failed our check, as it did no better between like cases than predicting no change. On Si its +1/0 levels were on average 0.31 eV too low (28%), and its 0/−1 levels 0.13 eV too high (12%). On SiC those of a C adatom over a second-layer C, which may not be the measured centre, were 2.01 eV too high (62%). Against 46 measured levels of main-group defects in bulk crystals, placed in the middle of such stacks' channels, HSE06 gave a value for 43, and was 0.13 eV off on average (7% of the gap). That missed our marks, but beat predicting no change between like cases. Against 24 measured levels of transition metals placed likewise, HSE06 was 0.18 eV off on average (13% of the gap). That passed our check. Against 9 measured levels in insulators, which are less surely assigned, HSE06 gave a value for 7, and was 0.54 eV off on average (8% of the insulator's calculated gap), mostly too low. That missed our marks, but beat predicting no change between like cases. Against 36 measured valence offsets at insulators, HSE06 was 0.73 eV off on average (36% of their size), mostly too low. That missed our marks, but beat predicting no change between like cases. HSE06's isotropic hyperfine couplings were a median of 22% from 9 measured ones. That missed our marks, but beat predicting no change between like cases. On amorphous Al₂O₃ on monolayer MoS₂: The disorder of so small a cell leaves a built-in field of about 0.4 V/nm in the film, in HSE06, which shifts its levels with depth."], "members": [{"member": "2.0 Å into the amorphous Al₂O₃ from interface 1, monolayer MoS₂ under amorphous Al₂O₃ (at Al82, which was bonded to four O)", "note": "In HSE06 these atoms have left their sites in the clean stack, by up to 2.2 Å: in charge +3, O137. The energies and levels of such a charge include that rearrangement. In HSE06's charge +2 the stack has rebonded well beyond the defect, and an atom over 5 Å away has moved by over 1 Å. Its energy and levels include that rearrangement. In HSE06's charge +3 and +2 one of the stack's own H atoms has left its bond (O191–H204), which makes another defect. Its energy and levels include that reaction. A cell of twice the area moves HSE06's energy of charge +3 by +0.26 eV, so the values aren't converged to better than that. In a cell of twice the area, charge +3 and +1 relaxed to other bonds, which is part of its change there.", "HSE06": 2.3, "HISS": 1.81, "r²SCAN": 2.59}, {"member": "2.3 Å into the amorphous Al₂O₃ from interface 1, monolayer MoS₂ under amorphous Al₂O₃ (at Al91, which was bonded to four O)", "note": "In HSE06 these atoms have left their sites in the clean stack, by up to 1.6 Å: in charge +3 and +2, O173. The energies and levels of such a charge include that rearrangement. In HSE06's charge −1 the whole sheet has slid along the film, as only so small a cell allows. That is in its energy. A cell of twice the area moves HSE06's energy of charge +3 by -0.28 eV and +2 by -0.22 eV, so the values aren't converged to better than that. In a cell of twice the area, charge +2 relaxed to other bonds, which is part of its change there. In HSE06's charge −1 the atoms that have moved or rebonded reach nearly or right across the cell, so that form may need its own periodic images. A cell of twice the area gave no check of it.", "HSE06": 3.2, "HISS": 2.69, "r²SCAN": 3.66}, {"member": "2.9 Å into the amorphous Al₂O₃ from interface 1, monolayer MoS₂ under amorphous Al₂O₃ (at Al70, which was bonded to four O)", "note": "A cell of twice the area moves HSE06's energy of charge +1 by -0.22 eV, so the values aren't converged to better than that.", "HSE06": 2.66, "HISS": 2.07, "r²SCAN": 3.1}, {"member": "5.0 Å into the amorphous Al₂O₃ from interface 1, monolayer MoS₂ under amorphous Al₂O₃ (at Al54, which was bonded to four O)", "note": "In HSE06 these atoms have left their sites in the clean stack, by up to 1.7 Å: in charge +3, +2 and +1, O126. The energies and levels of such a charge include that rearrangement. A cell of twice the area moves HSE06's energy of charge +3 by +0.40 eV, so the values aren't converged to better than that. In a cell of twice the area, charge +3 relaxed to other bonds, which is part of its change there. In HSE06's charge +1 the atoms that have moved or rebonded reach nearly or right across the cell, so that form may need its own periodic images. ", "HSE06": 2.57, "HISS": 2.07, "r²SCAN": 2.86}], "agreement": {"margin": 0.05, "all methods": {"on_each_member's_sign": {"agree": 4, "disagree": 0}, "on_each_pair's_order": {"agree": 5, "disagree": 0, "too_close_to_tell": 1}}, "HISS against HSE06": {"on_each_member's_sign": {"agree": 4, "disagree": 0}, "on_each_pair's_order": {"agree": 5, "disagree": 0, "too_close_to_tell": 1}, "mean_difference": -0.523, "mean_absolute_difference_as_percent_of_the_mean_size": 19.5, "mean_absolute_difference_in_changes_between_members_as_percent_of_their_mean_size": 11.1}, "r²SCAN against HSE06": {"on_each_member's_sign": {"agree": 4, "disagree": 0}, "on_each_pair's_order": {"agree": 6, "disagree": 0}, "mean_difference": 0.37, "mean_absolute_difference_as_percent_of_the_mean_size": 13.8, "mean_absolute_difference_in_changes_between_members_as_percent_of_their_mean_size": 23.7}}}]}